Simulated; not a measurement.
{"formula": "Ba5H4S2", "space_group": "R-3m", "property": "magnetic ground state among collinear orders", "method": {"name": "r²SCAN+rVV10", "program": "dft", "known_error": "On metals with no moment on V to Ni or in an f shell in our tests, it told rightly whether a magnet has a net moment or is an antiferromagnet in 4 of 7, gave moments to 7 of 18 that have no magnetic order, and made weak magnets' moments several times too large. Its competing phases and elements may have used any of our builds. Put on one zero, their energies agreed within 0.13 meV per atom in nine of ten, but about one magnetic run in fifty ended in another state."}, "notes": ["The moments are spins alone, and a site's is that within a sphere whose radius is about 0.4 of its atom's shortest bond.", "A label such as Ba2 counts that element's sites, in the structure's order.", "The polarisation is averaged over about 0.1 eV.", "r²SCAN+rVV10 can give a metal moments that are too large, or that the real one lacks, and can choose the wrong order."], "caution": "Some of these results are doubtful; see the notes after them.", "structure": {"cell": {"a": 4.517, "c": 52.537}, "sites": [["Ba", "3a", 0, 0, 0], ["Ba", "6c", 0, 0, 0.1375], ["Ba", "6c", 0, 0, 0.2634], ["H", "6c", 0, 0, 0.0878], ["H", "6c", 0, 0, 0.1919], ["S", "6c", 0, 0, 0.3684]], "relaxed_in": "r²SCAN+rVV10", "starting_structure": "a calculated one from the Alexandria database"}, "values": {"magnetic_order": "ferromagnetic", "kind_of_order_is_decided_in_this_method": false, "net_moment_μB_per_formula_unit": 2.0, "magnetisation_T": 0.075, "site_moments_μB": {"Ba2": 0.09}, "spin_polarisation_at_fermi_level_percent": 100, "whole_band_gap_of_the_insulating_spin_eV": 2.64, "list_of_orders": [{"order": "parallel spins", "energy_meV_per_magnetic_atom": 0}, {"order": "parallel spins with another filling of the orbitals", "energy_meV_per_magnetic_atom": 19.0}, {"order": "no moments", "energy_meV_per_magnetic_atom": 169}]}, "ground_state": {"method": "r²SCAN+rVV10", "program": "dft", "energy_above_hull_meV_per_atom": 56}, "notes_on_the_results": {"notes": ["By their coarse meshes of k-points, the list's energies can be several meV off.", "The magnetic order is undecided, since a rougher run with opposed spins, which are slight within the atomic spheres, ended near or below parallel spins and wasn't followed up. The values are for the lowest of the other states.", "No state is clearly lower than this one, of those found from six collinear starts. The list's distances and energies, per magnetic atom, are from rougher runs with fewer k-points, on the structure relaxed from parallel spins. With the two compared states relaxed and with the full k-points, the best other state lies 141 meV per magnetic atom higher. Most of the moment lies outside the spheres of the atoms that count as magnetic, so these energies aren't couplings between those atoms' spins. One rougher run, whose opposed spins are slight within the atomic spheres, ended 0.3 meV per magnetic atom below parallel spins, and isn't counted among the other states. So parallel spins may lead by less or not at all. The atoms that count as magnetic here are 2/5 of the Ba.", "It is a half-metal, with its gap in the minority spin."]}}